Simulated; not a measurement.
{"formula": "Al5As2PSe3", "space_group": "Pmm2", "property": "spin–orbit splittings at the band edges", "method": {"name": "r²SCAN with spin–orbit coupling", "program": "dft", "known_error": "In our tests on 11 semiconductors with no atom heavier than tellurium, r²SCAN's split-off energies were typically 5% under the measured ones (in Carrier and Wei, arXiv:cond-mat/0403409), while its gaps are usually too narrow, and its spin splittings have had only one test against measurement (Sakano et al., arXiv:1205.3005)."}, "notes": ["The bands, and so the gap, were made self-consistent with spin–orbit coupling, with no atom moved.", "Coordinates of k are in the reciprocal axes of the conventional cell.", "The remaining notes are on the crystal's structure and ground state.", "The gap in r²SCAN is typically 20 to 30% too narrow, by our tests."], "values": {"r²SCAN_gap_without_the_coupling_eV": 1.52, "r²SCAN_gap_with_the_coupling_eV": 1.51, "valence_top_at": "Γ", "conduction_bottom_at": "zone-boundary point k = (0.5, 0.5, 0)", "valence_spin_splitting_meV": 0, "valence_spin_splitting_coefficient_α_eV_Å": "under 0.05", "conduction_spin_splitting_meV": 0, "conduction_spin_splitting_coefficient_α_eV_Å": "under 0.05"}, "structure": {"cell": {"a": 3.923, "b": 11.793, "c": 5.609}, "sites": [["Al", "1a", 0, 0, 0], ["Al", "2g", 0, 0.3412, 0.0043], ["Al", "2h", 0.5, 0.1637, 0.5115], ["As", "2g", 0, 0.1695, 0.2539], ["P", "1c", 0.5, 0, 0.7572], ["Se", "1b", 0, 0.5, 0.2478], ["Se", "2h", 0.5, 0.3379, 0.7401]], "relaxed_in": "r²SCAN", "starting_structure": "a calculated one, made by putting other elements into a structure from the Materials Project or the Crystallography Open Database and relaxing it with the learned potential PET-OMat"}, "ground_state": {"method": "r²SCAN", "program": "dft", "energy_above_hull_meV_per_atom": 6, "magnetic_order": "none"}, "notes_on_the_results": {"notes": ["Without the coupling, neither edge is a threefold level that lies clear of the other bands, so no split-off energy is given.", "Spins at the valence edge: the band's two branches lie within 1 meV of each other. Near Γ they have no splitting that is linear in k, or one with a coefficient under 0.05 eV Å. The fit gives about 0.045, which is too small to be resolved here.", "Spins at the conduction edge: the band's two branches lie within 1 meV of each other. Near the zone-boundary point k = (0.5, 0.5, 0) they have no splitting that is linear in k, or one with a coefficient under 0.05 eV Å. The fit gives about 0.022, which is too small to be resolved here."]}, "run_times": {"this_property": ["r²SCAN+SOC single point with band energies (11 atoms, 32 k-points, with a search for the band edges over many further k-points): 53 s on 16 vCPUs (AMD EPYC)."]}}